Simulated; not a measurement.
{"formula": "Au8Zn2Ge", "space_group": "Cm", "property": "plasma frequency and Fermi velocity", "method": {"name": "r²SCAN", "program": "The DFT code and BoltzTraP2 26.3.1", "known_error": "In our tests on 28 metals, its plasma frequencies missed the measured ones by 13% in the median and were mostly too high, most of all in the magnets Fe and FeSn, at 1.7 and 2.6 times the measured."}, "notes": ["BoltzTraP2 interpolated the bands from 2314 irreducible k-points. The sums over the Fermi surface are at 300 K, without spin–orbit coupling. The plasma frequency is Drude's, unscreened. All electrons are taken to have one mean free path λ, which isn't calculated. Correlations that make electrons heavier are left out."], "structure": {"cell": {"a": 7.933, "b": 10.904, "c": 4.761, "beta": 111.82}, "sites": [["Au", "2a", 0, 0, 0], ["Au", "2a", 0.2957, 0, 0.7937], ["Au", "4b", 0.021, 0.2768, 0.9347], ["Au", "4b", 0.2138, 0.3659, 0.5473], ["Au", "4b", 0.3297, 0.1411, 0.3144], ["Zn", "4b", 0.0299, 0.1489, 0.4622], ["Ge", "2a", 0.6782, 0, 0.0379]], "relaxed_in": "r²SCAN", "starting_structure": "a calculated one from the Alexandria database"}, "values": {"plasma_frequency_eV": 5.34, "rms_fermi_velocity_1e5_m_per_s": 8.69, "resistivity_times_mean_free_path_1e-16_ohm_m2": 15.7, "lowest_plasma_frequency_eV": 4.59, "highest_plasma_frequency_eV": 5.78, "resistivity_times_mean_free_path_along_best_axis_1e-16_ohm_m2": 13.7, "resistivity_times_mean_free_path_along_worst_axis_1e-16_ohm_m2": 20.2}, "ground_state": {"method": "r²SCAN", "program": "dft", "energy_above_hull_meV_per_atom": 42, "magnetic_order": "none"}, "notes_on_the_results": {"notes": ["The plasma frequency is 5.78 eV at 14° from c, 5.57 along b and 4.59 at 14° from the normal to the bc plane, with a root mean square of 5.34. On their own k-mesh, these sums have 0.25 states per eV and atom at the Fermi level.", "The resistivity times λ is 13.7 × 10⁻¹⁶ Ω m² at 17° from c, 14.6 along b and 20.2 at 17° from the normal to the bc plane, with a harmonic mean of 15.7."]}, "run_times": {"this_property": ["r²SCAN single point with band energies, 9 runs (11 atoms, 240 k-points): from 19 s (bands at 109 k-points) to 99 s (bands at 868 k-points) on 16 vCPUs, summing to 9.5 min.", "BoltzTraP2, band interpolation and Boltzmann transport, 4 runs (11 atoms, 6 bands): from 11 s (109 irreducible k-points) to 46 s (2,314 irreducible k-points) on 4 vCPUs (AMD EPYC), summing to 88 s.", "Together these used 2.6 vCPU-hours."]}}